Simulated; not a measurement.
{"formula": "Ni7Ir", "space_group": "Fm-3m", "property": "plasma frequency and Fermi velocity", "method": {"name": "r²SCAN", "program": "The DFT code and BoltzTraP2 26.3.1", "known_error": "In our tests on 28 metals, its plasma frequencies missed the measured ones by 13% in the median and were mostly too high, most of all in the magnets Fe and FeSn, at 1.7 and 2.6 times the measured."}, "notes": ["BoltzTraP2 interpolated the bands from 511 irreducible k-points. The sums over the Fermi surface are at 300 K, without spin–orbit coupling. The plasma frequency is Drude's, unscreened. All electrons are taken to have one mean free path λ, which isn't calculated. Correlations that make electrons heavier are left out.", "These are the figures of the magnetic order that is given, and can change much with that order.", "The remaining notes are on the crystal's structure and ground state.", "r²SCAN can give a metal moments that are too large, or that the real one lacks, and can choose the wrong order."], "structure": {"cell": {"a": 7.093}, "sites": [["Ni", "4a", 0, 0, 0], ["Ni", "24d", 0, 0.25, 0.25], ["Ir", "4b", 0.5, 0.5, 0.5]], "relaxed_in": "r²SCAN", "starting_structure": "a calculated one from the Alexandria database"}, "values": {"plasma_frequency_eV": 5.29, "rms_fermi_velocity_1e5_m_per_s": 3.03, "resistivity_times_mean_free_path_1e-16_ohm_m2": 6.57, "spin_polarisation_of_current_percent": 11}, "ground_state": {"method": "r²SCAN", "program": "dft", "energy_above_hull_meV_per_atom": 16, "magnetic_order": "ferromagnetic"}, "notes_on_the_results": {"notes": ["The mean plasma frequency is 3.94 eV for the majority spin and 3.54 eV for the minority spin, which add in squares. In these sums the two spins have 0.17 and 1.13 states per eV and atom, with root-mean-square velocities of 6.18 and 2.17 × 10⁵ m/s. With one relaxation time, the current's spin polarisation is 11%, in favour of the majority spin."]}, "run_times": {"this_property": ["r²SCAN single point with band energies, 2 runs (8 atoms, 1,024 k-points, spin-polarised): 14 s (bands at 35 k-points) and 16 s (bands at 84 k-points) on 4 vCPUs (AMD EPYC).", "r²SCAN single point with band energies, 6 runs (8 atoms, 1,024 k-points, spin-polarised): from 12 s (bands at 255 k-points) to 18 s (bands at 320 k-points) on 16 vCPUs (AMD EPYC), summing to 85 s.", "BoltzTraP2, band interpolation and Boltzmann transport, 4 runs (8 atoms, 23 bands): from 34 s (195 irreducible k-points) to 43 s (511 irreducible k-points) on 4 vCPUs (AMD EPYC), summing to 2.5 min.", "Together these used 35 vCPU-minutes."]}}